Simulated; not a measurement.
{"formula": "YbAgO2", "space_group": "R-3m", "property": "lattice thermal conductivity", "of": {"temperature_K": 600}, "method": {"name": "the phonons' Boltzmann equation with three-phonon, four-phonon and isotope scattering but none by spins, and wave-like tunnelling between branches, on forces from r²SCAN", "program": "The DFT code, phono3py 4.13 and FourPhonon 1.3, with our own scripts for the force constants", "known_error": "In our test of r²SCAN near 300 K on 7 crystals with such strongly damped phonons, it was typically a factor of 1.4 from the measured value, and mostly too low. None of those was a metal or a magnet, or held hydrogen."}, "notes": ["The crystal is taken as perfectly ordered, and any mixing of its elements on one kind of site, as in a solid solution, would usually lower the conductivity, and greatly if their masses differ widely.", "The conductivity is a mean over directions, for the perfect lattice as it is at 0 K, whether or not that survives to this temperature.", "The force constants were fitted to the forces in 78 randomly displaced supercells, with Born charges found by perturbation theory with PBEsol+U, on the crystal as relaxed in that, with a U of 5.4 eV on Yb.", "The forces are those of the antiferromagnetic state that was calculated, at 0 K. Heat that the spins carry is left out, and so is their scattering of phonons. That scattering would lower the lattice's part, above all where the spins are disordered. In our test at 300 K, MnF₂, MnO and MnTe, and NiO and Fe₂O₃ with a U, came out at 0.7 to 1.4 times their measured conductivities, but Cr₂O₃ at 3.4 times.", "The strongest bonds set the cubic forces' share, which says little of a loosely held atom.", "The carriers' medians are weighted by the heat that each mode carries, and that of the free path needn't be the product of the other two. These medians follow whichever modes still carry the heat, so more scattering can raise them.", "Branches are counted from the lowest at each wavevector.", "The phonons' mesh has 3,969 wavevectors, and a listed mode's share of the heat is that of all its equivalent wavevectors together. The modes nearest Γ also stand for the longer waves that the mesh misses, so their shares, and those of the lowest frequencies, depend on the mesh. The four-phonon rates are sampled at random, so the lifetime and share of a mode that is scattered mostly that way can be far off.", "Tunnelling between branches is in the conductivity, and is left out of the shares of the heat and of the medians.", "The heat capacity and the diffusivity too are the vibrations' alone.", "Wavevectors q are in the reciprocal axes of the conventional cell.", "The values leave out spin–orbit coupling.", "The remaining notes are on the crystal's structure and ground state.", "r²SCAN binds trivalent Yb too weakly, by about 0.6 eV for each Yb atom beyond its usual error, and divalent YbCl₂ by 0.4, in our tests against measurement. It also puts Yb's filled 4f levels too high, which narrows the gap of a compound of divalent Yb or closes it.", "Beside the open 4f shell of trivalent Ce, Eu or Yb, the gap in r²SCAN usually opens at the 4f levels, and was 4 to 8 times too narrow in our tests on five oxides.", "With spin–orbit coupling a gap in r²SCAN is usually too narrow, so it needn't be nearer the real one than the gap without.", "r²SCAN can choose the wrong magnetic order, or give one to a crystal that really has none."], "caution": "Some of these results are doubtful; see the notes after them.", "values": {"conductivity_W_per_m_K": 5.5, "conductivity_by_axis_W_per_m_K": {"a": 5.4, "b": 5.4, "c": 5.7}, "isotopically_pure_conductivity_W_per_m_K": 5.5, "conductivity_in_100_nm_grains_W_per_m_K": 4.2, "conductivity_by_axis_within_one_100_nm_grain_W_per_m_K": {"a": 4.0, "b": 4.0, "c": 4.4}, "frequency_below_which_heat_is_carried_in_100_nm_grains_cm-1": {"50%": 89, "90%": 192}, "percent_of_heat_by_the_lowest_three_branches_in_100_nm_grains": 47, "lattice_thermal_diffusivity_mm2_per_s": 2.2, "isochoric_heat_capacity_MJ_per_m3_K": 2.5, "heat_carriers": {"median_free_path_nm": 14, "median_speed_km_per_s": 2.5, "median_lifetime_ps": 6.0, "percent_of_heat_capacity_that_carries_half_the_heat": 2.4}, "frequency_below_which_heat_is_carried_cm-1": {"50%": 73, "90%": 172}, "percent_of_heat_by_frequency_cm-1": {"0 to 50": 40, "50 to 100": 27, "100 to 150": 20, "150 to 200": 6, "200 to 250": 1, "250 to 300": 0, "300 to 350": 1, "350 to 400": 2, "over 400": 3}, "percent_of_heat_by_branch": {"1": 22, "2": 16, "3": 19, "4": 18, "5": 15, "6": 4, "7 to 12": 6}, "modes_that_carry_the_most_heat": [{"branch": 1, "at": "q = (1/21, 0, 0)", "equivalent_wavevectors": 6, "frequency_cm-1": 6, "speed_km_per_s": 1.2, "lifetime_ps": 450, "percent_of_heat": 1.9}, {"branch": 2, "at": "q = (0, 1/21, 1/3)", "equivalent_wavevectors": 6, "frequency_cm-1": 22, "speed_km_per_s": 3.1, "lifetime_ps": 54, "percent_of_heat": 1.6}, {"branch": 1, "at": "q = (0, 1/21, 1/3)", "equivalent_wavevectors": 6, "frequency_cm-1": 16, "speed_km_per_s": 2.5, "lifetime_ps": 86, "percent_of_heat": 1.6}, {"branch": 1, "at": "q = (1/21, 0, 1/3)", "equivalent_wavevectors": 6, "frequency_cm-1": 16, "speed_km_per_s": 2.5, "lifetime_ps": 79, "percent_of_heat": 1.5}, {"branch": 2, "at": "q = (1/21, 0, 0)", "equivalent_wavevectors": 6, "frequency_cm-1": 14, "speed_km_per_s": 2.6, "lifetime_ps": 69, "percent_of_heat": 1.5}, {"branch": 3, "at": "q = (0, 0, 1/3)", "equivalent_wavevectors": 2, "frequency_cm-1": 35, "speed_km_per_s": 5.8, "lifetime_ps": 30, "percent_of_heat": 1.4}, {"branch": 2, "at": "q = (1/21, 1/21, 1/3)", "equivalent_wavevectors": 12, "frequency_cm-1": 30, "speed_km_per_s": 3.1, "lifetime_ps": 27, "percent_of_heat": 1.3}, {"branch": 2, "at": "q = (1/21, 0, 1/3)", "equivalent_wavevectors": 6, "frequency_cm-1": 23, "speed_km_per_s": 3.1, "lifetime_ps": 40, "percent_of_heat": 1.2}], "heat_capacity_weighted_anharmonic_linewidth_percent_of_frequency": 5.6, "that_linewidth_without_four_phonon_scattering_percent": 1.5, "cubic_forces_at_classical_thermal_displacements_percent_of_harmonic": 28, "four_phonon_percent_of_heat_carrying_phonons_scattering": 36, "tunnelling_percent_of_conductivity": 2}, "structure": {"cell": {"a": 3.435, "c": 18.54}, "sites": [["Ag", "3a", 0, 0, 0], ["Yb", "3b", 0, 0, 0.5], ["O", "6c", 0, 0, 0.1111]], "relaxed_in": "r²SCAN", "starting_structure": "a calculated one from the Materials Project"}, "ground_state": {"method": "r²SCAN", "program": "dft", "energy_above_hull_meV_per_atom": 0, "magnetic_order": "antiferromagnetic", "kind_of_order_is_decided_in_this_method": false}, "notes_on_the_results": {"notes": ["The conductivity would be 134% higher without four-phonon scattering, and 1% lower in the relaxation-time approximation. The rise without four-phonon scattering is more than those collisions' share suggests, partly since it rests on modes with little other scattering, which are sampled coarsely.", "Our own correction for the longest sound waves, which phono3py's mesh samples poorly, gives 6% of the conductivity.", "The grains' walls are taken to scatter every phonon. The conductivity in grains includes 0.13 W/(m K) of tunnelling, which was calculated again with the walls' scattering added to the modes' widths. The values by axis within one grain include tunnelling.", "By the fitted force constants, the lowest optical mode at Γ is 77 cm⁻¹, moving the atoms mostly perpendicular to c, with 65% of its kinetic energy on Ag and 33% on Yb; and the lowest mode of the waves that double the cell, at q = (0, 0, 3/2), is 23 cm⁻¹, moving the atoms mostly perpendicular to c, with 85% of its kinetic energy on Yb and 15% on O. Under 40 cm⁻¹ the fit can be off by tens of cm⁻¹, and can hide a weak instability. A mode can be low because its atoms are heavy, so these shares needn't show which atom is held most loosely.", "At 600 K its phonons are strongly damped. Heat then also shifts their frequencies, which is left out, and can change the value by a third or more.", "A separate calculation of its harmonic spectrum, by frozen waves, found no imaginary mode at its own wavevectors.", "The remaining notes are on the crystal's structure and ground state.", "The magnetic order is undecided, since the lowest states are too close to rank with confidence.", "The gap depends on the order: in r²SCAN and on the same k-points, another state, with a net moment of 1.0 μB per formula unit, has a gap that is 0.16 eV narrower."]}, "run_times": {"this_property": ["Drawing of randomly displaced supercells: 1 s on 4 vCPUs (AMD EPYC).", "r²SCAN single point, 82 runs (spin-polarised): from 16 s (24 atoms, 20 k-points) to 53 s (40 atoms, 20 k-points) on 16 vCPUs, summing to 41 min.", "PBEsol+U single point, 5 runs (8 atoms, spin-polarised): from 4 s (49 k-points, light settings) to 28 s (361 k-points) on 4 vCPUs (AMD EPYC), summing to 72 s.", "PBEsol+U search for the lowest filling of the orbitals, 2 runs (8 atoms, 25 k-points, spin-polarised, light settings): 4 to 24 s each on 4 vCPUs (AMD EPYC).", "PBEsol+U relaxation (8 atoms, 100 k-points, spin-polarised, 6 steps): 58 s on 4 vCPUs (AMD EPYC).", "PBEsol+U single point with band energies, 2 runs (8 atoms, 361 k-points, spin-polarised): 33 s (bands at 30 k-points) and 48 s (bands at 61 k-points) on 4 vCPUs (AMD EPYC).", "PBEsol+U DFPT permittivity and Born charges with their ground state (8 atoms, 196 k-points, 448-point k-mesh for the field's response in a reduced basis, 2,160-point k-mesh for the sum of the electric susceptibility, spin-polarised): 5.3 min on 16 vCPUs (AMD EPYC).", "phono3py and FourPhonon, phonon Boltzmann transport with three-phonon scattering and randomly sampled four-phonon processes, after a fit of force constants to given forces (4 atoms, 3,969 three-phonon q-points): 2.8 min on 16 vCPUs (Intel Xeon).", "Together these used 13 vCPU-hours."]}}